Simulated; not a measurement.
{"formula": "BaAg2Bi2", "space_group": "P4/nmm", "property": "optical response and colour of a metal", "method": {"name": "r²SCAN+rVV10", "program": "dft", "known_error": "In our tests on 21 metals, its reflectance near 633 nm missed the measured one by 4 percentage points in the median, but by 19 to 28 in copper, TiN and AuAl₂, and in an earlier test by 38 in VN."}, "notes": ["The spectrum is that of independent particles, without local fields or spin–orbit coupling. The free electrons' damping isn't calculated, but taken as 0.1 eV. The transitions between bands are smeared by 0.1 eV, and their lifetimes, which would smooth peaks and dips, are left out.", "A reflectance is a flat surface's at normal incidence, and the colour is that of its mirror reflection in daylight. They and ε are means over polarisations. The film is free-standing and has that mean ε, and the sunlight is AM1.5G. The sphere is far smaller than the wavelength, and a value for a range is a mean over photon energy.", "r²SCAN+rVV10 puts the filled d bands of Ag too high, so any transitions from them begin too low, in a true metal by some tenths of an eV.", "The lowest plasmon is taken as the first energy at which ε₁ rises through zero with an ε₂ under 2, or under 5 if that zero is sharp. The strongest peak of energy loss can lie far higher. Over 8 eV ε₁ often grazes zero, so the plasmon can be many eV wide, and another zero could have counted. Its energy hasn't been tested against measurement."], "caution": "The crystal's structure or ground state is in some doubt; see the notes after the results.", "values": {"unscreened_plasma_energy_of_free_electrons_eV": 3.98, "least_unscreened_plasma_energy_over_polarisations_eV": 1.67, "polarisation_of_plasmon_and_onset": "across c", "lowest_plasmon_eV": 10.65, "interband_onset_eV": null, "reflectance_percent": {"450 nm": 48, "550 nm": 45, "633 nm": 41, "650 nm": 41}, "permittivity_at_633_nm": {"ε1": 7.2, "ε2": 15}, "interband_ε2": {"0.5 eV": 25, "0.75 eV": 22, "1 eV": 14, "1.25 eV": 7.5, "1.5 eV": 6.0, "2 eV": 15, "3 eV": 15, "5 eV": 6.2}, "colour_CIELAB": {"L*": 73, "a*": -1, "b*": -4, "C*": 4}, "sunlight_absorbed_by_an_opaque_piece_percent": 50, "daylight_through_a_10_nm_film_percent": 28, "width_of_hyperbolic_range_eV": 0.48, "absorption_of_a_small_sphere_in_water_um2_per_um3": {"400 to 700 nm": 14, "700 to 1350 nm": 8.7}, "mean_interband_ε2_from_800_to_2500_nm": 14}, "structure": {"origin_choice": 2, "cell": {"a": 4.889, "c": 12.046}, "sites": [["Ba", "2c", 0.25, 0.25, 0.2379], ["Ag", "2a", 0.75, 0.25, 0], ["Ag", "2c", 0.25, 0.25, 0.6375], ["Bi", "2b", 0.75, 0.25, 0.5], ["Bi", "2c", 0.25, 0.25, 0.8685]], "relaxed_in": "r²SCAN+rVV10", "starting_structure": "a calculated one from the Open Quantum Materials Database"}, "ground_state": {"method": "r²SCAN+rVV10", "program": "dft", "energy_above_hull_meV_per_atom": 18, "magnetic_order": "none"}, "notes_on_the_results": {"notes": ["The free electrons' plasma energy is 3.98 eV (4.7 across c and 1.7 along c). The plasmon is given for light polarised across c, where the crystal conducts best. That polarisation's ε₁ first rises through zero at 1.56 eV, but with an ε₂ of 6.9 that is too damped to count as a plasmon. The lowest zero that is sharp, or has little loss, is the plasmon at 10.65 eV.", "Up to 8 eV, the mean ε₂ of the transitions between bands has a local peak of 16 at 2.7 eV. For light polarised across c, the ε₂ of the transitions between bands is already over 1 at 0.3 eV, the lowest energy that is looked at, so no onset is given. A clear window, in which it stays under 1 just above the plasmon, is looked for only where the plasmon lies under 5 eV.", "At 633 nm, by axis, ε is 5.6 + 9.4i across c and 10 + 27i along c. Depending on the polarisation, it reflects 35% across c and 54% along c, a contrast of 19 points.", "Between 0.5 and 5 eV, a small sphere of it in water absorbs with its most prominent peak at 1.48 eV, where its cross-section for each volume is 17 μm² per μm³ and ε is −2.8 + 6.4i for the polarisation that absorbs most. By 5 eV that cross-section has risen further, to 83. The sphere's plasmon needs ε₁ near −3.5 and a small ε₂.", "From 0.85 eV to 1.33 eV the crystal is hyperbolic: ε₁ is negative for one polarisation and positive for another, and in both larger in size than ε₂. The loss matters least at 1.12 eV, where ε is −16 + 14i across c and 12 + 6.1i along c. Its lower end is set by the positive ε₁, and just beyond it ε is 8.2 + 8.3i along c. Its upper end is set by the negative ε₁, and just beyond it ε is −8.1 + 8.1i across c.", "The remaining notes are on the crystal's structure and ground state.", "Learned potentials relaxed some other structures of this formula and put them higher, and DFT didn't calculate them, so one may still be lower."]}, "run_times": {"this_property": ["r²SCAN+rVV10 single point with independent-particle optics (10 atoms, 200 k-points, 169 bands, k·p interpolation between the k-points): 85 s on 4 vCPUs (AMD EPYC)."]}}